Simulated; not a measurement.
{"material": "TaB2", "space_group": "P6/mmm (191)", "method": "Plane-wave PAW DFT in our DFT code, on a perfect, fully ordered crystal, which may really be disordered, or stable only at another pressure or temperature. The main method, r²SCAN, relaxed it at 0 K within its space group, and searched its primitive cell for a lower electronic or magnetic state. Its Fermi surface is in r²SCAN, PBEsol, LAK (the meta-GGA of Lebeda, Aschebrock and Kümmel), HSE06 and r²SCAN with spin–orbit coupling, all from that structure and any moments, with no further search. Spin–orbit coupling is left out unless it's named. The interpolated bands were cut into sheets at a row of energies, for a thermal mean at 295 K, and Chambers's formula was summed over the electrons' semiclassical orbits on them, without magnetic breakdown. Except in any section on phonons, the scattering isn't calculated. Every state is assumed to have either the same mean free path λ or the same relaxation time, whose size then cancels from the weak-field Hall coefficient. In r²SCAN, PBEsol, LAK, HSE06 and r²SCAN with spin–orbit coupling the sheets are the program's coarser ones, since the run with the usual ones failed. The Hall tensors for assumed scattering in r²SCAN, PBEsol, LAK, HSE06 and r²SCAN with spin–orbit coupling, at 295 K, and any bands' parts of them, come instead from further runs, in which our own code summed the weak-field limit of Chambers's formula over the sheets' triangles, with no orbits. Those sheets were cut at the usual accuracy, though in r²SCAN, PBEsol, LAK, HSE06 and r²SCAN with spin–orbit coupling without the program's optional refinement.", "definitions": "The Hall tensor R is that of E = (R B) × J, and is negative for electrons. Its mean is a third of its trace. The Hall density is 1/|eR|, from that mean, and counts the carriers only for a single round pocket. ρλ is the resistivity times an equal path, and its mean is that of the mean conductivity. The Hall mobility is the size of the mean R over the mean resistivity, so in an anisotropic metal it mixes directions. It's left out where the anisotropy is extreme, or puts it above the mobility for every choice of axes. The ballistic conductance is per area of the named plane. x lies along a, y in the plane of a and b, and z at right angles to both.", "tests": "Our tests, as shares of a Hall tensor's largest component (or of 0.5e-10 m³/C, if that is more), for assumed scattering: in the main method, finer meshes and sheets moved about 4,000 metals' tensors at 0 K by a median 0.3%, about one in 100 by over 10%, and the worst by 56%. Our own sum over the triangles stands in for the orbits where the usual sheets failed, where ρλ differs over tenfold between directions, or where the tensors at 0 and 295 K lie very far apart. In PBEsol, VASP with BoltzTraP2 repeated 131 cells of up to 8 atoms within a median 2.5% for equal paths and 5% for equal times, though a tenth were over about 20% off, and the worst 73%. The finer settings moved the mean transverse magnetoresistance at 100 T nm by a median 0.3% of itself and up to 20%, where it's over 0.001%. HSE06's k-mesh is twice as coarse as the others', and neither it nor the phonons' meshes were tested.", "lab_check": "Our Hall coefficients missed their lab check, which was fixed beforehand for equal paths. In 15 nonmagnetic compounds at room temperature, two of them silicides and none an aluminide, the main method's differed from the measured ones by a median 59%, with one sign wrong, and 5 of 14 elements' signs were wrong too. For equal times the compounds' differed by 57%, with no sign wrong. With the phonons' own scattering they differed by 39%, with no sign wrong, in the 14 that gave a value. Most of the measurements are of films or were read off figures, and three doubtful ones were left out. Other studies of three of our worst misses, which we looked for only afterwards, differ from those used by up to tenfold and lie nearer to ours, so these figures may overstate our errors up to twofold.", "series": ["The B–Ta system: Hall coefficients", "Crystals in P6/mmm with 2 B and 1 X in the primitive cell: Hall coefficients"], "with_the_phonons'_scattering": {"method": "The linearised Boltzmann equation was solved at 295 K, at each functional's own 0 K lattice and without spin–orbit coupling, with harmonic phonons and their couplings from density-functional perturbation theory. It leaves out thermal expansion, anharmonicity, defects and all other scattering. The mean free path is ρλ over the resistivity, averaged over three axes.", "by_method": {"r²SCAN": {"Hall_coefficient_1e-10_m3_C": {"field along a": -1.03, "field along c": -1.04, "mean": -1.03}, "resistivity_uohm_cm": {"along a": 11.6, "along c": 11.3, "mean": 11.5}, "mean_free_path_nm": 4.99, "Hall_mobility_cm2_V_s": 9.0, "cell_lengths_A": [3.09, 3.09, 3.304]}, "PBEsol": {"Hall_coefficient_1e-10_m3_C": {"field along a": -1.05, "field along c": -0.9, "mean": -0.998}, "resistivity_uohm_cm": {"along a": 9.35, "along c": 9.1, "mean": 9.26}, "mean_free_path_nm": 6.2, "Hall_mobility_cm2_V_s": 11.0, "cell_lengths_A": [3.087, 3.087, 3.281]}, "RPBE": {"Hall_coefficient_1e-10_m3_C": {"field along a": -1.07, "field along c": -1.1, "mean": -1.08}, "resistivity_uohm_cm": {"along a": 11.8, "along c": 11.7, "mean": 11.8}, "mean_free_path_nm": 4.98, "Hall_mobility_cm2_V_s": 9.2, "cell_lengths_A": [3.115, 3.115, 3.339]}}, "the_resistivity's_lab_check": "This method missed its lab check. At room temperature the main method differed from the measured phonon-limited resistivities of 10 compounds by a factor of 1.6 on average (7 too low). Studies of one compound can differ by 70%. It differed from 16 less certain values, most of which include defects' resistance, by a factor of 1.9 on average (15 too low)."}, "Hall_coefficient_at_295_K_for_assumed_scattering_1e-10_m3_C": {"r²SCAN": {"equal_mean_free_paths": {"field along a": -1.28, "field along c": -0.829, "mean": -1.13}, "equal_relaxation_times": {"field along a": -1.17, "field along c": -0.935, "mean": -1.09}}, "PBEsol": {"equal_mean_free_paths": {"field along a": -1.31, "field along c": -0.794, "mean": -1.14}, "equal_relaxation_times": {"field along a": -1.19, "field along c": -0.929, "mean": -1.1}}, "LAK": {"equal_mean_free_paths": {"field along a": -1.2, "field along c": -0.939, "mean": -1.11}, "equal_relaxation_times": {"field along a": -1.13, "field along c": -1.02, "mean": -1.09}}, "HSE06": {"equal_mean_free_paths": {"field along a": -1.25, "field along c": -0.843, "mean": -1.12}, "equal_relaxation_times": {"field along a": -1.15, "field along c": -0.96, "mean": -1.09}}, "r²SCAN with spin–orbit coupling": {"equal_mean_free_paths": {"field along a": -1.3, "field along c": -0.91, "mean": -1.17}, "equal_relaxation_times": {"field along a": -1.18, "field along c": -1.01, "mean": -1.12}}}, "its_mean_for_equal_paths": {"sign": "All 5 methods with a value have it negative, though they share that assumption.", "range_across_methods_1e-10_m3_C": 0.06, "as_percent_of_their_mean_size": 5.3}, "from_that_mean": {"r²SCAN": {"sign": "as of electrons", "Hall_density_1e22_per_cm3": 5.54, "Hall_density_per_atom": 0.504, "Hall_mobility_for_each_nm_of_path_cm2_V_s": 1.96}, "PBEsol": {"sign": "as of electrons", "Hall_density_1e22_per_cm3": 5.47, "Hall_density_per_atom": 0.499, "Hall_mobility_for_each_nm_of_path_cm2_V_s": 1.97}, "LAK": {"sign": "as of electrons", "Hall_density_1e22_per_cm3": 5.62, "Hall_density_per_atom": 0.511, "Hall_mobility_for_each_nm_of_path_cm2_V_s": 1.95}, "HSE06": {"sign": "as of electrons", "Hall_density_1e22_per_cm3": 5.59, "Hall_density_per_atom": 0.509, "Hall_mobility_for_each_nm_of_path_cm2_V_s": 1.94}, "r²SCAN with spin–orbit coupling": {"sign": "as of electrons", "Hall_density_1e22_per_cm3": 5.34, "Hall_density_per_atom": 0.486, "Hall_mobility_for_each_nm_of_path_cm2_V_s": 1.97}}, "by_band_in_r²SCAN_for_equal_paths": {"about": "The bands near the Fermi level, upwards in energy, but for those with next to no part. Two that a screw axis sticks together on a face of the zone count as one.", "bands": [{"percent_of_the_conductivity": 71.3, "part_of_the_mean_Hall_coefficient_1e-10_m3_C": -0.143}, {"percent_of_the_conductivity": 25.4, "part_of_the_mean_Hall_coefficient_1e-10_m3_C": -0.861}, {"percent_of_the_conductivity": 3.2, "part_of_the_mean_Hall_coefficient_1e-10_m3_C": -0.111}, {"percent_of_the_conductivity": 0.0, "part_of_the_mean_Hall_coefficient_1e-10_m3_C": -0.012}]}, "magnetoresistance": {"about": "The rise of the resistivity in a field, in % and to no finer than 0.001, for equal paths. It depends only on the field times the path. A mean is over fields and currents along x, y and z. These values have no lab check.", "transverse_mean": {"r²SCAN": {"100 T nm": 1.1, "1000 T nm": 25.0}, "PBEsol": {"100 T nm": 1.1, "1000 T nm": 25.0}, "LAK": {"100 T nm": 1.2, "1000 T nm": 25.0}, "HSE06": {"100 T nm": 1.2, "1000 T nm": 25.0}, "r²SCAN with spin–orbit coupling": {"100 T nm": 0.89, "1000 T nm": 24.0}}, "longitudinal_mean": {"r²SCAN": {"100 T nm": 0.47, "1000 T nm": 13.0}, "PBEsol": {"100 T nm": 0.47, "1000 T nm": 13.0}, "LAK": {"100 T nm": 0.5, "1000 T nm": 13.0}, "HSE06": {"100 T nm": 0.48, "1000 T nm": 13.0}, "r²SCAN with spin–orbit coupling": {"100 T nm": 0.36, "1000 T nm": 12.0}}, "in_r²SCAN_at_100_T_nm": {"field along x": {"current along x": 0.56, "current along y": 1.2, "current along z": 0.85}, "field along y": {"current along x": 1.2, "current along y": 0.63, "current along z": 0.85}, "field along z": {"current along x": 1.4, "current along y": 1.4, "current along z": 0.22}}}, "Fermi_surface": {"r²SCAN": {"rho_lambda_1e-16_ohm_m2": {"along a": 5.85, "along c": 5.55, "mean": 5.75}, "mean_speed_1e5_m_s": 10.2, "ballistic_conductance_1e15_S_m2": {"(0001)": 1.32, "(10-10)": 1.29, "(11-20)": 1.3, "(10-11)": 1.3}}, "PBEsol": {"rho_lambda_1e-16_ohm_m2": {"along a": 5.85, "along c": 5.64, "mean": 5.78}, "mean_speed_1e5_m_s": 9.78, "ballistic_conductance_1e15_S_m2": {"(0001)": 1.31, "(10-10)": 1.29, "(11-20)": 1.3, "(10-11)": 1.29}}, "LAK": {"rho_lambda_1e-16_ohm_m2": {"along a": 5.82, "along c": 5.43, "mean": 5.69}, "mean_speed_1e5_m_s": 10.3, "ballistic_conductance_1e15_S_m2": {"(0001)": 1.35, "(10-10)": 1.29, "(11-20)": 1.31, "(10-11)": 1.31}}, "HSE06": {"rho_lambda_1e-16_ohm_m2": {"along a": 5.83, "along c": 5.6, "mean": 5.75}, "mean_speed_1e5_m_s": 11.3, "ballistic_conductance_1e15_S_m2": {"(0001)": 1.32, "(10-10)": 1.29, "(11-20)": 1.31, "(10-11)": 1.3}}, "r²SCAN with spin–orbit coupling": {"rho_lambda_1e-16_ohm_m2": {"along a": 6.11, "along c": 5.62, "mean": 5.94}, "mean_speed_1e5_m_s": 9.96, "ballistic_conductance_1e15_S_m2": {"(0001)": 1.3, "(10-10)": 1.24, "(11-20)": 1.25, "(10-11)": 1.26}}}, "at_0_K": {"Hall_coefficient_1e-10_m3_C": {"r²SCAN": {"equal_mean_free_paths": {"field along a": -1.12, "field along c": -0.854, "mean": -1.03}, "equal_relaxation_times": {"field along a": -1.15, "field along c": -0.959, "mean": -1.09}}}, "largest_change_of_a_component_with_finer_meshes_and_sheets_in_r²SCAN": {"equal_mean_free_paths": {"1e-10_m3_C": 0.004, "percent_of_the_largest_component": 0.3}, "equal_relaxation_times": {"1e-10_m3_C": 0.002, "percent_of_the_largest_component": 0.1}}}, "copper_calculated_likewise": {"Hall_coefficient_at_295_K_1e-10_m3_C": {"with_the_phonons'_scattering": {"r²SCAN": -0.399, "PBEsol": -0.389, "RPBE": -0.477}, "equal_mean_free_paths": {"r²SCAN": -0.357, "PBEsol": -0.358, "LAK": -0.35, "HSE06": -0.375}, "equal_relaxation_times": {"r²SCAN": -0.452, "PBEsol": -0.453, "LAK": -0.444, "HSE06": -0.472}}, "transverse_magnetoresistance_at_100_T_nm_percent": {"r²SCAN": 0.027, "PBEsol": 0.027, "LAK": 0.027, "HSE06": 0.028}}, "structure_in_r²SCAN": {"conventional_cell": {"lengths_A": [3.0903, 3.0903, 3.3039], "angles_deg": [90.0, 90.0, 120.0]}, "primitive_vectors_A": [[3.0903, 0.0, 0.0], [-1.5451, 2.6763, 0.0], [0.0, 0.0, 3.3039]], "fractional_sites": [["Ta", 0.0, 0.0, 0.0], ["B", 0.3333, 0.6667, 0.5], ["B", 0.6667, 0.3333, 0.5]]}, "run_times": ["r²SCAN relaxation of the crystal, with a search for lower electronic states, in our DFT code (3 atoms): 20 s on 32 vCPUs (AMD EPYC).", "r²SCAN Fermi sheets at 295 K, with their orbits in a magnetic field, in our DFT code, in which at least one calculation stopped for want of memory: 44 s on 16 vCPUs (Intel Xeon).", "r²SCAN Fermi sheets at 295 K, with their orbits in a magnetic field, in our DFT code (3 atoms): 102 s on 16 vCPUs (Intel Xeon).", "r²SCAN Fermi sheets at 0 K, with their orbits in a magnetic field, in our DFT code, 2 runs (3 atoms): 40 to 45 s each on 16 vCPUs (AMD EPYC, Intel Xeon).", "PBEsol Fermi sheets at 295 K, with their orbits in a magnetic field, in our DFT code, in which at least one calculation stopped for want of memory: 45 s on 16 vCPUs (Intel Xeon).", "PBEsol Fermi sheets at 295 K, with their orbits in a magnetic field, in our DFT code (3 atoms): 59 s on 16 vCPUs (Intel Xeon).", "LAK Fermi sheets at 295 K, with their orbits in a magnetic field, in our DFT code, in which at least one calculation stopped for want of memory: 33 s on 16 vCPUs (AMD EPYC).", "LAK Fermi sheets at 295 K, with their orbits in a magnetic field, in our DFT code (3 atoms): 31 s on 16 vCPUs (AMD EPYC).", "HSE06 Fermi sheets at 295 K, with their orbits in a magnetic field, in our DFT code, in which at least one calculation stopped for want of memory: 35 s on 16 vCPUs (AMD EPYC).", "HSE06 Fermi sheets at 295 K, with their orbits in a magnetic field, in our DFT code (3 atoms): 75 s on 16 vCPUs (Intel Xeon).", "r²SCAN with spin–orbit coupling Fermi sheets at 295 K, with their orbits in a magnetic field, in our DFT code, in which at least one calculation stopped for want of memory: 43 s on 16 vCPUs (AMD EPYC).", "r²SCAN with spin–orbit coupling Fermi sheets at 295 K, with their orbits in a magnetic field, in our DFT code (3 atoms): 33 s on 16 vCPUs (AMD EPYC).", "r²SCAN phonons and their Hall coefficient, in our DFT code (3 atoms): 392 s on 32 vCPUs (Intel Xeon).", "PBEsol relaxation of the crystal, with a search for lower electronic states, in our DFT code (3 atoms): 15 s on 32 vCPUs (AMD EPYC).", "PBEsol phonons and their Hall coefficient, in our DFT code (3 atoms): 240 s on 32 vCPUs (AMD EPYC).", "RPBE relaxation of the crystal, with a search for lower electronic states, in our DFT code (3 atoms): 37 s on 32 vCPUs (Intel Xeon).", "RPBE phonons and their Hall coefficient, in our DFT code (3 atoms): 336 s on 32 vCPUs (Intel Xeon).", "r²SCAN Fermi sheets at 295 K, for the sum over their triangles, in our DFT code (3 atoms): 29 s on 16 vCPUs (AMD EPYC).", "PBEsol Fermi sheets at 295 K, for the sum over their triangles, in our DFT code (3 atoms): 18 s on 16 vCPUs (AMD EPYC).", "LAK Fermi sheets at 295 K, for the sum over their triangles, in our DFT code (3 atoms): 27 s on 16 vCPUs (AMD EPYC).", "HSE06 Fermi sheets at 295 K, for the sum over their triangles, in our DFT code (3 atoms): 42 s on 16 vCPUs (Intel Xeon).", "r²SCAN with spin–orbit coupling Fermi sheets at 295 K, for the sum over their triangles, in our DFT code (3 atoms): 23 s on 16 vCPUs (AMD EPYC)."]}